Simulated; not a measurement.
{"material": "amorphous Al₆₁Ba₃₉ oxynitride with 17% N", "family": "amorphous high-κ oxides", "design": {"base": "Al", "second": "Ba", "second_percent": 39, "third": null, "third_percent": 0, "fourth": null, "fourth_percent": 0, "nitrogen": 17}, "nominal_atomic_percent": {"Al": 27.69, "Ba": 17.71, "N": 9.28, "O": 45.32}, "method": "One cell of this glass, which learned potentials quenched from the melt and DFT then relaxed. One cell's values scatter about the glass's. Springs kept the hot anions from pairing. So fast a quench leaves more disorder than a real glass has, and the composition may really crystallise or unmix. VASP then calculated the cells in r²SCAN+rVV10 at one k-point, without spin. A cell counts as relaxed if no force is over 0.15 eV/Å. A learned potential proposes how the ions follow a strain or a field, and directions in which it slides are pinned. That can leave one cell's modulus a fifth too high. The moduli are Voigt's averages, an upper bound. Neighbours are counted within 1.32 times the cation's usual distance to its three nearest anions, and their means are over the cations. The mean bond length averages each kind of bond's median. The formation energy is from the elements' crystals and molecules, whose runs had their own cutoff and k-meshes, with no correction. The electrons' responses are plain r²SCAN's. The spectrum is of independent electrons on a finer mesh, with the empty bands raised by HSE06's shift. Tauc's line is fitted where α is 30,000 to 200,000 per cm, and no gap is given where it ends well below the cells' lowest transitions. The index is at 633 nm, from ε∞ in a finite field, with that spectrum's dispersion.", "check_against_measurements": {"summary": "Against measurements on dense films and bulk glasses of oxides and oxynitrides, this method's mean error, and its root-mean-square error in a change, were: density 1% low and 5% (45 cases); Young's modulus 18% low and 21% (29 cases); index 1% high and 3% (34 cases); dielectric constant κ 3% low and 37% (76 cases); Tauc gap 13% low and 23% (31 cases, and 1 with no value). Over amorphous materials of all sorts, they were 1% high and 2% for 50 bond lengths, and 1% high and 13% for 53 coordination numbers. No formation energy or thermal conductivity was compared.", "properties": {"density": {"bar": "met", "least_change_taken_as_resolved": "12%"}, "Young's modulus": {"bar": "missed, with an error in a change of 21% (23% among films), against a bar of 11% and 64% for predicting no change", "least_change_taken_as_resolved": "26%"}, "refractive index": {"bar": "missed, with an error in a change of 4.1% among films, against a bar of 3.5% and 19% for predicting no change", "least_change_taken_as_resolved": "7%"}, "dielectric constant κ": {"bar": "missed, with an error in a change of 37% (45% among films), against a bar of 15% and 90% for predicting no change", "least_change_taken_as_resolved": "57%"}, "Tauc gap": {"bar": "missed, with an error in a change of 23%, against a bar of 9% and 39% for predicting no change", "least_change_taken_as_resolved": "26%"}, "mean bond length": {"bar": "missed, with an error in a change of 2.7% among films, against a bar of 2% and 22% for predicting no change", "least_change_taken_as_resolved": "4%"}, "mean coordination number": {"bar": "missed, with an error in a change of 13% (15% among films), against a bar of 10% and 69% for predicting no change", "least_change_taken_as_resolved": "17%"}}}, "atoms_in_the_cell": {"Al": 27, "Ba": 17, "N": 9, "O": 44}, "density_g_per_cm3": 4.252, "youngs_modulus_gpa": 81.512, "mean_coordination": 5.091, "mean_bond_length_angstrom": 2.315, "formation_energy_ev_per_atom": -2.853, "static_dielectric_constant": 12.468, "refractive_index": 1.818, "tauc_gap_ev": 4.098, "bulk_modulus_gpa": 71.641, "shear_modulus_gpa": 31.103, "electronic_dielectric_constant": 3.209, "hse06_gap_between_levels_at_gamma_ev": 3.51, "failures": [], "structure_from_the_learned_potential": {"cubic_cell_side_angstrom": 11.505, "positions_angstrom": {"Al": [[0.874, 1.34, 7.69], [4.425, 8.379, 11.002], [9.822, 2.19, 5.919], [0.122, 7.16, 4.896], [3.971, 5.152, 8.11], [6.843, 2.95, 1.508], [2.021, 9.867, 4.51], [0.276, 8.441, 7.099], [2.586, 0.715, 5.114], [5.333, 2.484, 9.615], [0.3, 7.901, 0.123], [10.357, 2.207, 2.458], [8.871, 9.023, 7.66], [5.818, 5.436, 3.201], [6.737, 1.662, 6.922], [6.055, 8.187, 2.215], [7.799, 3.114, 9.972], [9.629, 7.992, 2.329], [6.124, 7.837, 8.445], [9.292, 1.334, 0.437], [10.462, 10.638, 0.803], [5.127, 3.97, 5.237], [3.133, 8.516, 1.582], [0.354, 9.891, 9.311], [1.978, 7.082, 9.296], [4.039, 2.731, 2.67], [6.767, 10.185, 7.125]], "Ba": [[5.763, 0.129, 4.14], [8.44, 8.626, 10.764], [2.016, 0.142, 1.663], [9.29, 4.927, 0.622], [9.036, 4.482, 3.914], [10.794, 5.077, 8.562], [7.662, 7.58, 4.975], [2.181, 2.495, 10.457], [5.916, 11.25, 0.195], [1.636, 5.244, 2.057], [1.457, 4.018, 6.005], [7.436, 4.871, 7.37], [10.301, 10.83, 4.641], [3.641, 10.763, 8.159], [9.439, 0.525, 8.709], [3.642, 7.34, 5.468], [5.508, 5.581, 11.134]], "N": [[0.901, 8.778, 5.397], [4.682, 7.555, 1.169], [10.553, 9.424, 8.051], [11.431, 9.637, 11.074], [6.806, 4.735, 1.896], [5.948, 8.597, 10.08], [8.544, 2.319, 1.777], [6.849, 2.45, 8.56], [10.949, 0.882, 1.273]], "O": [[1.623, 7.691, 1.235], [2.317, 5.819, 8.094], [5.892, 0.12, 6.897], [4.262, 3.891, 9.334], [10.081, 9.676, 2.242], [9.787, 3.882, 6.35], [5.528, 1.935, 2.151], [0.714, 2.922, 8.446], [6.493, 5.093, 4.887], [4.018, 4.618, 6.407], [4.311, 1.129, 9.943], [5.617, 8.846, 7.045], [6.121, 9.917, 2.386], [7.793, 10.152, 8.558], [10.188, 2.04, 4.207], [3.424, 7.214, 10.171], [10.992, 3.847, 2.237], [1.013, 0.02, 8.886], [10.347, 7.226, 0.915], [11.111, 6.827, 6.623], [5.903, 2.53, 5.675], [2.281, 1.452, 6.647], [2.887, 2.929, 1.396], [7.868, 7.742, 2.166], [8.35, 1.34, 6.311], [0.541, 6.731, 10.266], [4.394, 4.279, 3.591], [8.181, 9.706, 6.098], [6.433, 2.837, 11.142], [8.202, 4.811, 9.814], [10.146, 7.215, 3.862], [2.866, 9.297, 3.113], [5.345, 6.263, 8.159], [10.991, 1.135, 6.676], [7.93, 7.523, 7.964], [5.569, 7.161, 3.647], [1.531, 8.642, 8.46], [3.492, 9.765, 0.245], [1.362, 6.014, 4.444], [9.278, 2.363, 10.504], [1.281, 11.454, 4.157], [3.34, 10.635, 5.475], [3.435, 1.674, 3.944], [8.869, 11.167, 11.472]]}}, "structure_relaxed_by_dft": {"cubic_cell_side_angstrom": 11.499, "positions_angstrom": {"Al": [[0.876, 1.342, 7.685], [4.42, 8.365, 10.994], [9.811, 2.178, 5.917], [0.129, 7.162, 4.888], [3.959, 5.144, 8.108], [6.838, 2.946, 1.511], [2.023, 9.864, 4.508], [0.278, 8.436, 7.098], [2.587, 0.718, 5.117], [5.32, 2.479, 9.622], [0.306, 7.897, 0.122], [10.366, 2.206, 2.455], [8.865, 9.011, 7.65], [5.8, 5.442, 3.196], [6.733, 1.656, 6.92], [6.054, 8.184, 2.219], [7.789, 3.116, 9.967], [9.626, 7.995, 2.325], [6.114, 7.827, 8.439], [9.289, 1.348, 0.432], [10.465, 10.641, 0.794], [5.117, 3.961, 5.229], [3.135, 8.511, 1.583], [0.363, 9.882, 9.306], [1.977, 7.076, 9.282], [4.04, 2.735, 2.669], [6.761, 10.178, 7.113]], "Ba": [[5.738, 0.125, 4.141], [8.442, 8.612, 10.755], [2.026, 0.158, 1.662], [9.281, 4.935, 0.626], [9.012, 4.459, 3.907], [10.772, 5.074, 8.558], [7.675, 7.552, 4.973], [2.161, 2.491, 10.456], [5.927, 11.235, 0.185], [1.643, 5.241, 2.064], [1.459, 4.023, 6.006], [7.422, 4.872, 7.358], [10.293, 10.817, 4.642], [3.646, 10.752, 8.164], [9.45, 0.514, 8.714], [3.662, 7.349, 5.5], [5.528, 5.572, 11.113]], "N": [[0.901, 8.779, 5.398], [4.679, 7.539, 1.174], [10.547, 9.414, 8.051], [11.432, 9.633, 11.067], [6.794, 4.736, 1.891], [5.948, 8.589, 10.079], [8.552, 2.345, 1.772], [6.834, 2.455, 8.557], [10.946, 0.889, 1.262]], "O": [[1.627, 7.683, 1.235], [2.309, 5.818, 8.074], [5.88, 0.12, 6.896], [4.25, 3.89, 9.34], [10.082, 9.677, 2.232], [9.758, 3.874, 6.349], [5.525, 1.927, 2.154], [0.705, 2.926, 8.435], [6.475, 5.09, 4.881], [4.019, 4.605, 6.411], [4.304, 1.117, 9.951], [5.604, 8.84, 7.041], [6.123, 9.919, 2.384], [7.789, 10.143, 8.546], [10.176, 2.032, 4.204], [3.422, 7.195, 10.163], [11.0, 3.85, 2.248], [1.007, 0.022, 8.878], [10.345, 7.226, 0.913], [11.105, 6.828, 6.613], [5.912, 2.529, 5.665], [2.288, 1.453, 6.652], [2.884, 2.936, 1.397], [7.866, 7.744, 2.155], [8.347, 1.312, 6.323], [0.538, 6.728, 10.253], [4.383, 4.281, 3.588], [8.17, 9.687, 6.083], [6.43, 2.828, 11.144], [8.174, 4.822, 9.823], [10.139, 7.221, 3.859], [2.866, 9.309, 3.104], [5.334, 6.257, 8.152], [10.991, 1.13, 6.665], [7.916, 7.516, 7.949], [5.577, 7.171, 3.659], [1.537, 8.639, 8.453], [3.495, 9.749, 0.24], [1.374, 6.017, 4.445], [9.277, 2.373, 10.487], [1.282, 11.454, 4.155], [3.342, 10.63, 5.474], [3.434, 1.68, 3.945], [8.873, 11.168, 11.456]]}}, "run_times": ["melt and quench on the learned potential PET-MAD-S 1.6 (with VASP's single points, to correct its pressure), 6 runs (97 to 99 atoms): 3,490 to 7,146 s each on 4 vCPUs (AMD EPYC, Intel Xeon).", "r²SCAN+rVV10 relaxation in VASP, 6 runs (97 to 99 atoms): 329 to 2,813 s each on 16 vCPUs (AMD EPYC, Intel Xeon).", "r²SCAN response to a field in VASP, 4 runs (97 to 99 atoms): 958 to 1,613 s each on 16 vCPUs (AMD EPYC, Intel Xeon).", "r²SCAN+rVV10 force constants in VASP, 4 runs (97 to 99 atoms): 617 to 825 s each on 16 vCPUs (AMD EPYC).", "r²SCAN+rVV10 elastic constants in VASP, 6 runs (97 to 99 atoms): 789 to 2,409 s each on 16 vCPUs (AMD EPYC, Intel Xeon).", "HSE06 levels in VASP, 4 runs (97 to 99 atoms): 201 to 242 s each on 16 vCPUs (AMD EPYC).", "r²SCAN optical spectrum in VASP, 4 runs (97 to 99 atoms): 497 to 1,144 s each on 16 vCPUs (AMD EPYC, Intel Xeon)."]}